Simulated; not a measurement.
{"formula": "MgTa6C3S6", "space_group": "C2/m", "property": "electric field gradients and quadrupole couplings", "method": {"name": "r²SCAN", "program": "dft", "known_error": "In our tests on 74 crystals, 83 quadrupole couplings of various elements lay typically 10% from the measured ones, and within 25% four times in five, though small ones can be far off."}, "notes": ["The gradients are for atoms at rest. Vzz is the tensor's principal value of largest size. A coupling is the size of eQVzz/h, for the isotope's tabulated quadrupole moment Q (Stone, IAEA, INDC(NDS)-0833, 2021). A site's number counts its element's sites in the structure's order.", "Spin–orbit coupling is left out, which can move the gradients at and beside Ta. In our tests it moved some heavy elements' by next to nothing, and Bi's in Bi₂Se₃ by over half."], "values": {"sites": {"Mg": {"Vzz_1e21_V_per_m2": -0.52, "asymmetry": 0.05, "Vzz_axis": "at 48° to its shortest bond (to S)", "isotope": "25Mg", "quadrupole_coupling_size_MHz": 2.48, "highest_NQR_line_MHz": 0.745}, "Ta1": {"Vzz_1e21_V_per_m2": -3.88, "asymmetry": 0.14, "isotope": "181Ta", "quadrupole_coupling_size_MHz": 298, "highest_NQR_line_MHz": 63.7}, "Ta2": {"Vzz_1e21_V_per_m2": -4.3, "asymmetry": 0.09, "isotope": "181Ta", "quadrupole_coupling_size_MHz": 329, "highest_NQR_line_MHz": 70.5}, "C1": {"Vzz_1e21_V_per_m2": 0.26, "asymmetry": 0.4}, "C2": {"Vzz_1e21_V_per_m2": 0.26, "asymmetry": 0.14}, "S1": {"Vzz_1e21_V_per_m2": 1.17, "asymmetry": 0.79, "isotope": "33S", "quadrupole_coupling_size_MHz": 1.96, "highest_NQR_line_MHz": 1.08}, "S2": {"Vzz_1e21_V_per_m2": 1.16, "asymmetry": 0.76, "isotope": "33S", "quadrupole_coupling_size_MHz": 1.94, "highest_NQR_line_MHz": 1.06}}}, "structure": {"cell": {"a": 5.751, "b": 9.971, "c": 9.093, "beta": 102.18}, "sites": [["Mg", "2a", 0, 0, 0], ["Ta", "4i", 0.1245, 0, 0.3749], ["Ta", "8j", 0.1238, 0.3334, 0.3721], ["C", "2d", 0, 0.5, 0.5], ["C", "4h", 0, 0.1678, 0.5], ["S", "4i", 0.2721, 0, 0.8113], ["S", "8j", 0.2303, 0.1674, 0.1892]], "relaxed_in": "r²SCAN", "starting_structure": "a guess, made by putting other elements into another crystal's structure, and relaxing or resizing it with learned potentials"}, "ground_state": {"method": "r²SCAN", "program": "dft", "energy_above_hull_meV_per_atom": 0, "magnetic_order": "none"}, "notes_on_the_results": {"notes": ["At Ta1, Ta2, C1, C2, S1 and S2, a coarser mesh of k-points may change the gradient by up to a quarter, or by 0.04 × 10²¹ V/m² where it is small."]}, "run_times": {"this_property": ["r²SCAN single point with electric field gradients, 2 runs (16 atoms): 17 s (405 k-points) and 22 s (847 k-points) on 16 vCPUs (AMD EPYC)."]}}